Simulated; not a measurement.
{"material": "amorphous Hf₉₁Zr₉ oxynitride with 35% N", "family": "amorphous high-κ oxides", "design": {"base": "Hf", "second": "Zr", "second_percent": 9, "third": null, "third_percent": 0, "fourth": null, "fourth_percent": 0, "nitrogen": 35}, "nominal_atomic_percent": {"Hf": 33.68, "N": 22.05, "O": 40.94, "Zr": 3.33}, "method": "One cell of this glass, which learned potentials quenched from the melt and DFT then relaxed. One cell's values scatter about the glass's. Springs kept the hot anions from pairing. So fast a quench leaves more disorder than a real glass has, and the composition may really crystallise or unmix. VASP then calculated the cells in r²SCAN+rVV10 at one k-point, without spin. A cell counts as relaxed if no force is over 0.15 eV/Å. A learned potential proposes how the ions follow a strain or a field, and directions in which it slides are pinned. That can leave one cell's modulus a fifth too high. The moduli are Voigt's averages, an upper bound. Neighbours are counted within 1.32 times the cation's usual distance to its three nearest anions, and their means are over the cations. The mean bond length averages each kind of bond's median. The formation energy is from the elements' crystals and molecules, whose runs had their own cutoff and k-meshes, with no correction. The electrons' responses are plain r²SCAN's. The spectrum is of independent electrons on a finer mesh, with the empty bands raised by HSE06's shift. Tauc's line is fitted where α is 30,000 to 200,000 per cm, and no gap is given where it ends well below the cells' lowest transitions. The index is at 633 nm, from ε∞ in a finite field, with that spectrum's dispersion.", "check_against_measurements": {"summary": "Against measurements on dense films and bulk glasses of oxides and oxynitrides, this method's mean error, and its root-mean-square error in a change, were: density 1% low and 5% (45 cases); Young's modulus 18% low and 21% (29 cases); index 1% high and 3% (34 cases); dielectric constant κ 3% low and 37% (76 cases); Tauc gap 13% low and 23% (31 cases, and 1 with no value). Over amorphous materials of all sorts, they were 1% high and 2% for 50 bond lengths, and 1% high and 13% for 53 coordination numbers. No formation energy or thermal conductivity was compared.", "properties": {"density": {"bar": "met", "least_change_taken_as_resolved": "12%"}, "Young's modulus": {"bar": "missed, with an error in a change of 21% (23% among films), against a bar of 11% and 64% for predicting no change", "least_change_taken_as_resolved": "26%"}, "refractive index": {"bar": "missed, with an error in a change of 4.1% among films, against a bar of 3.5% and 19% for predicting no change", "least_change_taken_as_resolved": "7%"}, "dielectric constant κ": {"bar": "missed, with an error in a change of 37% (45% among films), against a bar of 15% and 90% for predicting no change", "least_change_taken_as_resolved": "57%"}, "Tauc gap": {"bar": "missed, with an error in a change of 23%, against a bar of 9% and 39% for predicting no change", "least_change_taken_as_resolved": "26%"}, "mean bond length": {"bar": "missed, with an error in a change of 2.7% among films, against a bar of 2% and 22% for predicting no change", "least_change_taken_as_resolved": "4%"}, "mean coordination number": {"bar": "missed, with an error in a change of 13% (15% among films), against a bar of 10% and 69% for predicting no change", "least_change_taken_as_resolved": "17%"}}}, "atoms_in_the_cell": {"Hf": 34, "N": 22, "O": 41, "Zr": 3}, "density_g_per_cm3": 9.753, "youngs_modulus_gpa": 156.753, "mean_coordination": 6.189, "mean_bond_length_angstrom": 2.136, "formation_energy_ev_per_atom": -2.96, "static_dielectric_constant": 21.529, "refractive_index": 2.408, "tauc_gap_ev": 3.414, "bulk_modulus_gpa": 129.989, "shear_modulus_gpa": 60.335, "electronic_dielectric_constant": 5.478, "hse06_gap_between_levels_at_gamma_ev": 3.299, "failures": [], "structure_from_the_learned_potential": {"cubic_cell_side_angstrom": 10.767, "positions_angstrom": {"Hf": [[4.559, 2.902, 7.363], [2.43, 2.804, 4.99], [3.911, 4.648, 10.445], [6.509, 5.886, 8.973], [5.623, 6.529, 1.581], [9.673, 3.946, 10.514], [9.457, 10.063, 2.058], [6.836, 3.229, 1.182], [2.038, 4.231, 2.281], [2.266, 0.561, 7.189], [9.244, 8.608, 5.401], [3.233, 9.552, 4.757], [7.795, 6.132, 3.909], [2.716, 9.442, 0.846], [7.518, 4.181, 6.52], [0.217, 9.189, 8.55], [0.921, 6.797, 10.65], [9.273, 1.024, 6.859], [0.345, 0.483, 4.494], [5.752, 7.167, 6.188], [10.599, 4.9, 4.646], [5.961, 10.169, 7.209], [6.093, 8.89, 3.549], [3.583, 8.056, 8.518], [7.223, 1.136, 4.304], [9.562, 6.164, 8.008], [10.065, 2.334, 2.467], [0.627, 3.477, 7.785], [4.255, 0.894, 9.768], [1.622, 7.198, 6.57], [8.761, 7.253, 0.5], [0.504, 7.676, 3.077], [8.237, 0.636, 10.052], [4.454, 1.109, 2.385]], "N": [[6.17, 2.436, 3.037], [0.413, 1.913, 6.471], [2.435, 0.673, 5.059], [1.698, 7.319, 8.807], [6.345, 0.109, 9.216], [10.408, 9.392, 3.872], [1.029, 9.75, 10.456], [9.759, 6.788, 4.278], [9.572, 0.1, 8.668], [4.373, 0.834, 7.524], [9.244, 1.323, 4.082], [7.315, 7.851, 4.923], [10.372, 7.776, 6.945], [0.745, 3.144, 3.825], [5.99, 4.191, 7.919], [5.821, 8.25, 8.121], [10.227, 8.243, 1.435], [7.64, 6.253, 7.252], [9.513, 1.027, 0.859], [3.998, 9.511, 10.008], [2.201, 9.312, 7.213], [5.011, 9.031, 5.573]], "O": [[2.086, 7.608, 1.421], [4.388, 6.368, 9.615], [7.551, 7.239, 2.207], [4.088, 4.869, 1.775], [0.752, 5.268, 6.415], [3.029, 4.664, 4.232], [0.604, 0.566, 2.399], [8.38, 5.445, 9.729], [6.21, 5.222, 5.18], [5.452, 1.608, 0.649], [7.701, 10.391, 6.12], [9.847, 7.665, 9.522], [1.987, 7.951, 4.671], [8.012, 9.527, 0.311], [3.314, 2.591, 2.959], [10.721, 2.538, 9.434], [9.376, 4.03, 7.377], [5.167, 6.968, 3.481], [0.707, 3.081, 1.09], [5.372, 8.643, 1.485], [3.951, 2.965, 9.436], [2.141, 1.133, 9.093], [6.738, 7.168, 10.613], [8.671, 4.374, 4.671], [4.601, 2.896, 5.359], [2.97, 0.818, 0.761], [3.359, 9.939, 2.772], [7.674, 10.127, 3.102], [10.381, 10.261, 6.22], [2.595, 3.309, 7.053], [10.108, 5.732, 0.754], [3.704, 6.827, 6.803], [0.171, 5.078, 9.173], [0.897, 5.642, 3.026], [5.403, 0.084, 3.887], [2.075, 5.112, 0.299], [7.474, 2.132, 6.185], [6.599, 4.945, 2.531], [8.771, 3.671, 1.673], [7.918, 2.707, 10.21], [5.938, 4.704, 0.067]], "Zr": [[0.827, 1.041, 0.003], [4.987, 4.195, 3.782], [6.08, 9.088, 10.249]]}}, "structure_relaxed_by_dft": {"cubic_cell_side_angstrom": 10.755, "positions_angstrom": {"Hf": [[4.584, 2.907, 7.352], [2.438, 2.82, 4.993], [3.909, 4.675, 10.408], [6.534, 5.923, 8.954], [5.598, 6.531, 1.535], [9.656, 3.931, 10.525], [9.441, 10.022, 2.04], [6.797, 3.238, 1.168], [2.019, 4.227, 2.273], [2.279, 0.57, 7.196], [9.227, 8.588, 5.402], [3.253, 9.548, 4.783], [7.786, 6.125, 3.866], [2.723, 9.422, 0.844], [7.513, 4.192, 6.491], [0.162, 9.191, 8.517], [0.924, 6.773, 10.619], [9.253, 1.051, 6.819], [0.35, 0.46, 4.5], [5.754, 7.127, 6.189], [10.562, 4.878, 4.669], [5.97, 10.162, 7.199], [6.092, 8.873, 3.527], [3.575, 8.075, 8.504], [7.185, 1.137, 4.312], [9.6, 6.129, 7.979], [10.019, 2.336, 2.508], [0.649, 3.436, 7.814], [4.259, 0.903, 9.766], [1.648, 7.159, 6.553], [8.767, 7.24, 0.488], [0.539, 7.653, 3.076], [8.229, 0.647, 10.049], [4.427, 1.105, 2.403]], "N": [[6.141, 2.436, 3.041], [0.433, 1.879, 6.501], [2.452, 0.689, 5.061], [1.72, 7.27, 8.789], [6.334, 0.116, 9.208], [10.384, 9.365, 3.857], [1.033, 9.755, 10.425], [9.748, 6.771, 4.282], [9.537, 0.086, 8.631], [4.375, 0.821, 7.521], [9.229, 1.354, 4.18], [7.296, 7.824, 4.895], [10.399, 7.758, 6.933], [0.739, 3.143, 3.843], [5.941, 4.293, 7.859], [5.853, 8.207, 8.13], [10.247, 8.23, 1.419], [7.692, 6.242, 7.22], [9.483, 1.031, 0.883], [4.002, 9.514, 9.994], [2.236, 9.3, 7.185], [5.034, 9.002, 5.585]], "O": [[2.094, 7.584, 1.41], [4.398, 6.455, 9.718], [7.537, 7.264, 2.195], [4.083, 4.844, 1.743], [0.739, 5.253, 6.44], [3.018, 4.679, 4.212], [0.566, 0.571, 2.42], [8.387, 5.436, 9.707], [6.221, 5.23, 5.145], [5.446, 1.587, 0.666], [7.691, 10.369, 6.094], [9.863, 7.642, 9.495], [1.997, 7.95, 4.664], [8.024, 9.518, 0.302], [3.292, 2.602, 2.946], [10.647, 2.5, 9.434], [9.391, 3.98, 7.313], [5.141, 6.944, 3.446], [0.655, 3.096, 1.102], [5.355, 8.641, 1.465], [4.015, 2.968, 9.417], [2.124, 1.205, 9.088], [6.768, 7.164, 10.606], [8.64, 4.348, 4.645], [4.592, 2.921, 5.345], [2.964, 0.802, 0.769], [3.333, 9.913, 2.787], [7.651, 10.141, 3.099], [10.346, 10.235, 6.217], [2.612, 3.297, 7.058], [10.101, 5.72, 0.762], [3.726, 6.81, 6.803], [0.172, 5.032, 9.181], [0.875, 5.62, 3.051], [5.369, 0.075, 3.908], [2.071, 5.091, 0.296], [7.387, 2.12, 6.233], [6.586, 4.947, 2.49], [8.732, 3.659, 1.68], [7.887, 2.704, 10.203], [5.934, 4.723, 0.041]], "Zr": [[0.822, 1.045, 0.017], [4.972, 4.224, 3.756], [6.088, 9.073, 10.228]]}}, "run_times": ["melt and quench on the learned potential PET-MAD-S 1.6 (with VASP's single points, to correct its pressure), 6 runs (100 atoms): 6,469 to 6,926 s each on 4 vCPUs (AMD EPYC).", "r²SCAN+rVV10 relaxation in VASP, 6 runs (100 atoms): 392 to 860 s each on 16 vCPUs (AMD EPYC, Intel Xeon).", "r²SCAN response to a field in VASP, 4 runs (100 atoms): 1,163 to 2,040 s each on 16 vCPUs (AMD EPYC, Intel Xeon).", "r²SCAN+rVV10 force constants in VASP, 4 runs (100 atoms): 647 to 1,039 s each on 16 vCPUs (AMD EPYC).", "r²SCAN+rVV10 elastic constants in VASP, 6 runs (100 atoms): 1,104 to 1,436 s each on 16 vCPUs (AMD EPYC, Intel Xeon).", "HSE06 levels in VASP, 4 runs (100 atoms): 234 to 440 s each on 16 vCPUs (AMD EPYC, Intel Xeon).", "r²SCAN optical spectrum in VASP, 4 runs (100 atoms): 688 to 1,286 s each on 16 vCPUs (AMD EPYC, Intel Xeon)."]}